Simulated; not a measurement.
{"material": "amorphous SiO₂/largely crystalline HfO₂ with an oxide layer of 75% Ta and 25% Mg", "family": "dipole layers between amorphous silica and largely crystalline hafnia", "design": {"dopant": "Mg", "codopant": "Ta", "share": 75}, "added_cations_1e14_per_cm2": {"Mg": 1.81, "Ta": 5.44}, "method": "Learned potentials made this structure. NEP89 quenched the two films, and PET-MAD relaxed them, and then, with every mass set to 25 u, melted the middle of the stack at 5000 K, held it at 3200 K for 4.5 ps, cooled it to 1400 K in 9 ps and then to 100 K, and relaxed it. r²SCAN at 500 eV (PAW, Γ point, dipole correction) then relaxed it for up to 12 steps, towards 0.12 eV/Å. Atoms tagged 0 stayed where the potentials put them, and those tagged 2 moved as one body. The undoped stacks' and crystalline oxides' values were calculated beforehand in the DFT code, with the same PAW files. A threshold shift is the vacuum step of a blank, which is the same stack with a layer of HfO₂, less this stack's.", "check_against_measurements": "This method missed its check: for six elements, differences between mean shifts were 0.32 V off, where 0.25 was allowed and predicting no change gives 0.44. That supports a large change's direction, and not its size. The other quantities are unchecked.", "limits": "There is no silicon channel, gate metal or fixed charge, and the layer was put at the interface by hand. The potentials have no explicit long-range electrostatics. PET-MAD's energies favour large dipoles more than r²SCAN's do, so it probably exaggerates differences between layers. The slab's free faces can set its gap. The melt's height is fixed by an assumed volume for each oxide, which the added thickness mostly repeats.", "note": "This is one small glass. Its step scatters from glass to glass by 0.6 to 1.2 V, depending on the layer, so only the mean of many is a prediction. A state's shares are as the DFT code divides it among the atoms, and another division would give other shares.", "zero_of_the_shifts": "The blank only adds HfO₂ to HfO₂, which should shift nothing, yet its vacuum step lies 0.26 ± 0.05 V from that of the stack with no layer, for an unknown cause. So the zero of these shifts is unsure by about that much, and those from the blank were mostly more negative than the measured ones. This layer's mean shift is negative from the blank and positive from the stack with no layer, so the calculation doesn't show which way it moves a threshold.", "threshold_shift_of_all_cells_V": {"mean": -0.148, "standard_error": 0.067, "cells": 127, "mean_from_the_stack_with_no_layer": 0.116}, "r2SCAN": {"vacuum_step_hafnia_less_silica_eV": -1.451, "slab_gap_eV": 3.302, "highest_filled_state_shares": {"Si": 0.04, "O": 0.95, "Hf": 0.0, "Mg": 0.0, "Ta": 0.0}, "lowest_empty_state_shares": {"Si": 0.0, "O": 0.41, "Hf": 0.15, "Mg": 0.0, "Ta": 0.43}, "threshold_shift_V": 0.032, "largest_force_left_eV_per_angstrom": 0.047, "dopants": {"Mg": {"effective_coordination_number": 4.33, "oxygen_bond_angstrom": 1.973, "share_of_its_oxygens_on_Si": 0.33, "share_of_its_oxygens_on_Hf": 0.33}, "Ta": {"effective_coordination_number": 4.61, "oxygen_bond_angstrom": 1.918, "share_of_its_oxygens_on_Si": 0.35, "share_of_its_oxygens_on_Hf": 0.38}}, "Si_O_Si_bridges": 44, "oxygens_on_one_Si": 9, "O_O_bonds": 0}, "structure_from_the_learned_potentials": {"cell_angstrom": [10.5, 10.5, 30.0], "elements": "Si O O Si Si Si Si O O Si Si O Si O O O O O O Si O O Si O O O O Si O Si O Si O O O O O O Si O O O Si O Si O Si Si O Si O Si Si O O Si O O O O O O O Si O Si O O O O O O O O O Hf Hf Hf O O O Hf O Hf O Hf O Hf Hf Hf O O O Hf O O Hf Hf O O Hf Hf O O O Hf O O Hf O O Hf O O O O O Hf Hf O O Hf O O Hf O O Hf Hf O O O O O O O O O O O Hf O O O O O Mg O O Ta O O O Ta O O O Ta O O Ta O O Ta O Mg O Ta O", "tags": "0001100000110101011101100110010111110111010011111000110111100100101010101212122222122221221121121121212111221112112121221122122221112112112111221111111111111111111111111", "positions_angstrom": [[0.76, 0.581, 6.117], [4.452, 4.374, 8.283], [8.65, 3.185, 7.006], [1.164, 1.359, 12.989], [7.461, 3.984, 13.816], [4.683, 7.5, 6.816], [5.706, 1.906, 6.209], [0.191, 9.733, 6.824], [2.17, 0.05, 5.464], [8.631, 1.666, 6.417], [6.814, 6.102, 11.87], [2.656, 5.899, 9.452], [9.533, 9.768, 7.966], [8.263, 6.727, 16.232], [4.379, 6.017, 6.204], [6.589, 2.922, 12.956], [1.183, 1.844, 7.042], [9.636, 7.082, 10.166], [7.116, 5.564, 13.428], [5.036, 2.771, 13.415], [5.341, 3.475, 5.945], [5.594, 9.872, 9.449], [4.062, 5.026, 12.042], [3.704, 10.429, 7.719], [3.813, 7.754, 8.172], [4.194, 9.883, 11.862], [9.035, 3.762, 13.615], [9.352, 4.511, 7.61], [2.787, 3.875, 6.306], [9.478, 9.736, 13.48], [4.206, 8.718, 5.826], [10.496, 4.194, 13.032], [10.143, 9.648, 9.494], [3.679, 1.668, 17.059], [6.344, 8.556, 17.116], [4.268, 4.206, 13.42], [7.197, 1.58, 5.667], [6.614, 7.691, 11.824], [3.196, 4.369, 9.366], [5.486, 5.327, 11.391], [8.646, 0.603, 7.659], [3.401, 4.034, 10.936], [1.56, 3.396, 7.254], [2.054, 3.38, 8.799], [3.309, 7.358, 9.578], [0.872, 2.902, 12.695], [9.447, 5.477, 10.458], [3.578, 0.824, 11.434], [7.964, 5.314, 11.054], [7.62, 7.162, 7.965], [9.89, 1.242, 5.424], [4.726, 0.668, 8.75], [6.313, 8.485, 10.269], [2.165, 1.285, 14.29], [8.622, 8.436, 7.962], [9.313, 8.685, 10.552], [6.85, 7.144, 9.384], [3.886, 1.338, 9.936], [2.193, 8.205, 10.458], [9.582, 4.357, 9.206], [0.354, 4.46, 6.974], [9.728, 8.861, 12.136], [4.675, 0.869, 5.49], [4.265, 4.461, 6.659], [7.802, 9.246, 10.416], [3.661, 10.243, 6.094], [4.611, 7.716, 10.508], [8.454, 5.859, 7.381], [2.111, 8.864, 13.351], [5.608, 1.663, 7.826], [4.331, 1.821, 12.398], [6.298, 7.531, 7.078], [1.698, 6.869, 19.163], [6.616, 1.631, 24.574], [10.129, 10.49, 18.78], [5.178, 1.63, 23.048], [5.878, 8.604, 19.142], [10.434, 5.125, 23.044], [6.29, 10.378, 22.761], [9.061, 5.124, 24.512], [3.764, 6.885, 22.569], [10.428, 1.629, 23.045], [10.079, 4.963, 20.805], [5.176, 8.631, 23.054], [3.762, 10.383, 22.566], [7.763, 10.378, 24.146], [9.022, 3.369, 22.561], [5.952, 5.314, 19.033], [7.766, 6.877, 24.146], [7.767, 3.374, 24.144], [10.256, 8.245, 17.666], [5.009, 8.664, 20.944], [3.805, 8.635, 24.526], [3.348, 6.836, 20.536], [10.083, 3.248, 18.863], [9.016, 6.879, 22.562], [3.554, 10.46, 20.458], [8.978, 10.374, 20.466], [1.364, 8.63, 24.573], [6.366, 2.036, 17.248], [2.513, 6.879, 24.151], [6.116, 1.838, 19.213], [6.299, 3.378, 22.753], [7.723, 1.457, 20.294], [6.16, 7.765, 14.639], [3.486, 3.386, 20.44], [1.05, 3.377, 22.753], [6.622, 5.125, 24.574], [10.39, 10.192, 16.662], [10.229, 1.593, 20.855], [7.316, 6.832, 18.862], [2.515, 3.377, 24.147], [0.629, 1.453, 16.945], [3.322, 4.082, 16.156], [1.042, 6.879, 22.76], [5.094, 10.483, 19.016], [1.04, 10.38, 22.76], [8.93, 3.291, 20.458], [2.511, 10.38, 24.15], [9.057, 8.629, 24.516], [4.912, 5.148, 20.835], [0.873, 4.956, 19.232], [3.806, 1.63, 24.522], [3.772, 3.376, 22.565], [0.992, 1.695, 18.956], [6.291, 6.88, 22.763], [1.37, 5.127, 24.573], [10.427, 8.63, 23.046], [5.182, 5.127, 23.049], [8.355, 9.7, 16.532], [7.22, 3.837, 19.573], [10.242, 8.788, 20.87], [9.013, 10.38, 22.559], [5.641, 5.118, 17.052], [4.918, 1.751, 20.89], [6.617, 8.628, 24.576], [2.418, 1.651, 20.595], [2.124, 3.425, 18.863], [1.364, 1.633, 24.575], [4.614, 6.97, 18.962], [0.999, 8.737, 19.358], [0.669, 5.212, 17.205], [3.81, 5.128, 24.518], [9.056, 1.624, 24.519], [2.155, 10.336, 18.914], [1.982, 0.798, 11.706], [1.494, 8.284, 15.008], [10.224, 0.673, 13.243], [7.761, 9.246, 19.355], [3.19, 8.276, 12.056], [10.256, 9.157, 14.808], [4.813, 2.196, 14.907], [2.464, 6.807, 15.646], [1.835, 5.139, 15.796], [6.779, 3.955, 15.288], [7.903, 9.91, 13.935], [2.501, 8.685, 20.767], [3.269, 0.588, 15.669], [3.3, 6.39, 12.469], [2.351, 5.059, 20.746], [6.613, 9.336, 15.297], [2.014, 9.765, 16.21], [10.447, 5.06, 11.671], [8.323, 7.932, 17.541], [0.788, 4.971, 14.211], [6.598, 6.008, 15.456], [4.786, 3.434, 18.752], [5.117, 3.281, 16.567], [4.876, 10.136, 15.239]]}, "structure_after_r2SCAN": {"cell_angstrom": [10.5, 10.5, 30.0], "elements": "Si O O Si Si Si Si O O Si Si O Si O O O O O O Si O O Si O O O O Si O Si O Si O O O O O O Si O O O Si O Si O Si Si O Si O Si Si O O Si O O O O O O O Si O Si O O O O O O O O O Hf Hf Hf O O O Hf O Hf O Hf O Hf Hf Hf O O O Hf O O Hf Hf O O Hf Hf O O O Hf O O Hf O O Hf O O O O O Hf Hf O O Hf O O Hf O O Hf Hf O O O O O O O O O O O Hf O O O O O Mg O O Ta O O O Ta O O O Ta O O Ta O O Ta O Mg O Ta O", "tags": "0001100000110101011101100110010111110111010011111000110111100100101010101212122222122221221121121121212111221112112121221122122221112112112111221111111111111111111111111", "positions_angstrom": [[0.76, 0.581, 6.117], [4.452, 4.374, 8.283], [8.65, 3.185, 7.006], [1.295, 1.431, 13.085], [7.544, 4.075, 13.914], [4.683, 7.5, 6.816], [5.706, 1.906, 6.209], [0.191, 9.733, 6.824], [2.17, 0.05, 5.464], [8.631, 1.666, 6.417], [6.858, 6.12, 11.928], [2.653, 5.894, 9.461], [9.533, 9.768, 7.966], [8.415, 6.86, 16.438], [4.379, 6.017, 6.204], [6.677, 2.999, 13.08], [1.183, 1.844, 7.042], [9.676, 7.099, 10.228], [7.186, 5.645, 13.504], [5.121, 2.798, 13.498], [5.341, 3.475, 5.945], [5.604, 9.855, 9.436], [4.106, 5.009, 12.056], [3.704, 10.429, 7.719], [3.813, 7.754, 8.172], [4.287, 9.852, 11.854], [9.122, 3.852, 13.726], [9.352, 4.511, 7.61], [2.787, 3.875, 6.306], [9.604, 9.794, 13.573], [4.206, 8.718, 5.826], [10.583, 4.258, 13.111], [10.14, 9.654, 9.501], [3.808, 1.815, 17.184], [6.513, 8.736, 17.303], [4.259, 4.172, 13.432], [7.197, 1.58, 5.667], [6.593, 7.699, 11.852], [3.202, 4.366, 9.367], [5.558, 5.292, 11.469], [8.646, 0.603, 7.659], [3.456, 4.032, 10.93], [1.56, 3.396, 7.254], [2.054, 3.38, 8.799], [3.32, 7.349, 9.58], [0.957, 2.962, 12.78], [9.487, 5.479, 10.489], [3.712, 0.827, 11.5], [8.016, 5.34, 11.117], [7.62, 7.162, 7.965], [9.89, 1.242, 5.424], [4.726, 0.668, 8.75], [6.321, 8.478, 10.27], [2.291, 1.38, 14.393], [8.622, 8.436, 7.962], [9.338, 8.707, 10.602], [6.871, 7.137, 9.392], [3.959, 1.343, 9.986], [2.224, 8.212, 10.478], [9.582, 4.357, 9.206], [0.354, 4.46, 6.974], [9.759, 8.931, 12.193], [4.675, 0.869, 5.49], [4.265, 4.461, 6.659], [7.814, 9.229, 10.451], [3.661, 10.243, 6.094], [4.635, 7.682, 10.494], [8.454, 5.859, 7.381], [2.219, 8.876, 13.39], [5.608, 1.663, 7.826], [4.536, 1.746, 12.494], [6.298, 7.531, 7.078], [1.838, 7.036, 19.357], [6.751, 1.812, 24.771], [10.287, 10.643, 18.967], [5.313, 1.811, 23.246], [6.028, 8.778, 19.328], [10.568, 5.306, 23.241], [6.425, 10.56, 22.959], [9.196, 5.305, 24.71], [3.899, 7.066, 22.766], [10.563, 1.81, 23.242], [10.224, 5.129, 20.978], [5.311, 8.812, 23.251], [3.897, 10.564, 22.763], [7.898, 10.559, 24.343], [9.158, 3.55, 22.758], [6.079, 5.467, 19.203], [7.901, 7.058, 24.344], [7.902, 3.555, 24.341], [10.398, 8.41, 17.851], [5.16, 8.843, 21.133], [3.94, 8.816, 24.723], [3.492, 7.0, 20.729], [10.228, 3.405, 19.047], [9.151, 7.06, 22.759], [3.707, 10.625, 20.647], [9.131, 10.545, 20.649], [1.499, 8.811, 24.77], [6.495, 2.181, 17.42], [2.648, 7.06, 24.348], [6.259, 2.025, 19.397], [6.434, 3.559, 22.95], [7.879, 1.622, 20.445], [6.339, 7.873, 14.827], [3.628, 3.555, 20.634], [1.185, 3.558, 22.95], [6.757, 5.306, 24.771], [10.553, 10.316, 16.805], [10.374, 1.764, 21.05], [7.447, 6.988, 19.045], [2.65, 3.558, 24.345], [0.77, 1.579, 17.119], [3.483, 4.238, 16.269], [1.178, 7.06, 22.957], [5.247, 10.658, 19.212], [1.176, 10.561, 22.957], [9.079, 3.459, 20.643], [2.646, 10.562, 24.347], [9.192, 8.81, 24.714], [5.05, 5.316, 21.024], [1.026, 5.116, 19.403], [3.941, 1.811, 24.72], [3.906, 3.557, 22.762], [1.136, 1.85, 19.138], [6.426, 7.061, 22.96], [1.505, 5.308, 24.771], [10.562, 8.811, 23.243], [5.317, 5.308, 23.247], [8.521, 9.832, 16.664], [7.356, 4.009, 19.774], [10.4, 8.975, 21.075], [9.148, 10.561, 22.757], [5.826, 5.23, 17.219], [5.07, 1.93, 21.084], [6.752, 8.81, 24.774], [2.564, 1.81, 20.782], [2.27, 3.58, 19.059], [1.499, 1.814, 24.772], [4.762, 7.136, 19.152], [1.15, 8.906, 19.56], [0.859, 5.327, 17.353], [3.945, 5.309, 24.716], [9.191, 1.805, 24.716], [2.321, 10.492, 19.094], [2.126, 0.86, 11.818], [1.652, 8.412, 15.105], [10.366, 0.718, 13.315], [7.92, 9.39, 19.553], [3.246, 8.268, 12.062], [10.395, 9.244, 14.911], [4.925, 2.305, 15.028], [2.57, 6.898, 15.725], [1.951, 5.231, 15.888], [6.875, 4.069, 15.398], [8.041, 10.0, 14.062], [2.648, 8.854, 20.964], [3.416, 0.726, 15.794], [3.351, 6.38, 12.473], [2.488, 5.226, 20.934], [6.769, 9.463, 15.453], [2.152, 9.889, 16.327], [10.493, 5.068, 11.71], [8.464, 8.085, 17.733], [0.884, 5.029, 14.3], [6.781, 6.116, 15.617], [4.913, 3.596, 18.927], [5.259, 3.41, 16.693], [5.016, 10.252, 15.392]]}, "run_times": ["melt and quench of 2 cells with the learned potential PET-MAD, 64 runs (169 atoms): 2,224 to 4,476 s each on 4 vCPUs (AMD EPYC, Intel Xeon).", "r²SCAN relaxation, 128 runs (169 atoms): 119 to 1,225 s each on 16 vCPUs (AMD EPYC, Intel Xeon).", "HSE06 single point, 4 runs (169 atoms): 440 to 830 s each on 16 vCPUs (AMD EPYC, Intel Xeon)."]}